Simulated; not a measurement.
{"formula": "KTl2PaI8", "space_group": "P2/m", "property": "Bader charges", "method": {"name": "r²SCAN+rVV10, with Bader's analysis of the density", "program": "our DFT code", "known_error": "In our tests on over 100 crystals, our DFT code's and VASP's mean charges of an element differed by 0.01 e in the median, and by about 0.3 e at most, in perchlorates, where our DFT code's match a calculation with all the electrons."}, "notes": ["Sites are numbered by element in the order of the structure's list, and are given only where an element's atoms differ by 0.05 e or more.", "A Bader charge is not an oxidation state: in a salt it's usually smaller, and in an alloy it also counts how the atoms share the space.", "Our own script averages the atoms' charges, and gives any maximum of the density on a bond between two like atoms of a non-metal or metalloid to those atoms.", "The values leave out spin–orbit coupling.", "The remaining notes are on the crystal's structure and ground state.", "Few compounds of Pa have been made, so a missing competing phase is likelier than usual.", "Where empty 5f levels set the gap, that in r²SCAN+rVV10 can be far narrower than a hybrid functional's, and we haven't tested it against measurement.", "With spin–orbit coupling a gap in r²SCAN+rVV10 is usually too narrow, so it needn't be nearer the real one than the gap without."], "values": {"mean_charges_e": {"K": 0.83, "Tl": 0.59, "Pa": 2.14, "I": -0.52}, "charges_of_unlike_sites_e": {"I1": -0.62, "I2": -0.46, "I3": -0.49}, "mean_basin_volumes_Å3": {"K": 22.6, "Tl": 34.9, "Pa": 20.9, "I": 53.9}}, "structure": {"cell": {"a": 7.096, "b": 9.681, "c": 8.321, "beta": 91.75}, "sites": [["K", "1a", 0, 0, 0], ["Tl", "2l", 0.5, 0.2406, 0.5], ["Pa", "1b", 0, 0.5, 0], ["I", "2m", 0.2682, 0, 0.6717], ["I", "2n", 0.2003, 0.5, 0.6973], ["I", "4o", 0.2602, 0.2867, 0.1297]], "relaxed_in": "r²SCAN+rVV10", "starting_structure": "a calculated one from the Alexandria database"}, "ground_state": {"method": "r²SCAN+rVV10", "program": "our DFT code", "energy_above_hull_meV_per_atom": 58, "magnetic_order": "none"}, "notes_on_the_results": {"notes": ["The basins leave out 5% of the cell, where the density is under 0.001 electrons per bohr³."]}, "run_times": {"this_property": ["Our DFT code, r²SCAN+rVV10 single point with Bader charges (12 atoms, 72 k-points): 12 s on 16 vCPUs (AMD EPYC)."]}}